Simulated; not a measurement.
{"formula": "MnFe2", "space_group": "Immm", "property": "magnetocrystalline anisotropy and orbital moments", "method": {"name": "r²SCAN with spin–orbit coupling, in the projected form, by second variation, summed by tetrahedra, without the spins' canting", "program": "dft", "known_error": "On 20 ferromagnetic metals in our tests, given their measured structures and orders, it had the measured easy direction for 16 and the anisotropy constant within a factor of two for 10, but another order can reverse its sign. r²SCAN has no unique form for spins that can tilt. On 60 random magnets with small cells, in the DFT code but with smearing, older PAW data and coarser k-meshes, the spin–orbit part in its multicollinear form, which we trust less, differed from the projected form's by a median of 21%, and had the other sign for 6."}, "notes": ["The anisotropy is for 0 K, and includes the dipolar energy. We haven't tested the orbital moments against measurements.", "The remaining notes are on the crystal's structure and ground state.", "r²SCAN puts the magnetic metals Cr, Fe and Co too low in energy beside many of their compounds, so one that has been made can seem unstable, most of all where that element is among its competing phases.", "A non-collinear magnetic order, of which none was calculated, may be lower.", "r²SCAN can give a metal moments that are too large, or that the real one lacks, and can choose the wrong order.", "r²SCAN's large moments on Mn made several metals' volumes over 5% too large in our tests."], "caution": "The crystal's structure or ground state is in some doubt; see the notes after the results.", "structure": {"cell": {"a": 2.554, "b": 3.865, "c": 7.582}, "sites": [["Mn", "2a", 0, 0, 0], ["Fe", "4i", 0, 0, 0.3384]], "relaxed_in": "r²SCAN", "starting_structure": "a calculated one from the Alexandria database"}, "values": {"anisotropy_constant_MJ_per_m3": 0.69, "anisotropy_energy_meV_per_magnetic_atom": 0.054, "easy_axis": "a", "hard_axis": "b", "direction_is_clear_of_the_k_point_error": true, "orbital_moments_μB": {"spins along a": {"Mn": 0.01, "Fe": 0.049}, "spins along c": {"Mn": 0.007, "Fe": 0.049}}}, "ground_state": {"method": "r²SCAN", "program": "dft", "energy_above_hull_meV_per_atom": 140, "magnetic_order": "antiferromagnetic"}, "notes_on_the_results": {"notes": ["In the calculated order, spins are parallel out to 2.57 Å, and opposed in half of the Fe–Mn pairs at 2.62 Å and in half of the Fe–Fe pairs at 2.68 Å. The real crystal's pattern can be another.", "Spin–orbit coupling is added to the collinear state by second variation. In r²SCAN the spin moments within atomic spheres are Mn ±3.42, Fe ±2.75 μB. The magnetic atoms are taken to be those of Mn and Fe.", "The easiest direction is a. Spins along c cost 0.054 meV per magnetic atom more, and along b, the hardest, 0.057. The barrier between the first two is K = 0.69 MJ/m³, to within about 0.02 from the k-points and how they are summed.", "In meV per magnetic atom, the energy along c less that along a is made of +0.055 from spin–orbit coupling in second variation with smearing, −0.001 from removing the smearing and +0.000 from the dipolar fields between the atoms (without a sample's shape). Half the change in each element's spin–orbit energy is Mn +0.026, Fe +0.028. That splits what two elements cause together equally between them, and would add up to the first part if second order were exact.", "Orbital moments are means over a site's atoms, projected on orthogonalised (Löwdin) atomic orbitals, in second variation, and positive where parallel to the atom's spin.", "The dipolar part is summed over the spin density of the run without spin–orbit coupling. It leaves out each atom's field on itself, taking an atom to be all the points that lie nearest to it.", "In its projected form, r²SCAN sees the spin density only along the direction that is being tested, so a tilt of the spins away from that direction has no exchange field. Symmetry lets the spins cant when they lie along some of these directions. The projected form leaves out the energy of that canting, which can exceed the whole anisotropy, and reverse its sign.", "The finest k-mesh has 2,048 points. The directions' energies are summed on it by tetrahedra, which have no smearing but converge more slowly with the k-mesh. The density, the spin and orbital moments and the elements' shares have a Gaussian smearing of 0.1 eV. The PAW data and the cutoff, of 561 eV, are the defaults of the DFT code.", "The remaining notes are on the crystal's structure and ground state.", "In its magnetic order, a distortion shifts atoms by up to 0.02 Å, which is averaged out in the structure that is given."]}, "run_times": {"this_property": ["r²SCAN single point (12 atoms, 256 k-points, spin-polarised): 36 s on 8 vCPUs (Intel Xeon).", "NumPy and SciPy, dipolar sum over the spin density: 8 s on 8 vCPUs (Intel Xeon).", "r²SCAN single point with force-theorem magnetic anisotropy, continued from the converged state (12 atoms, 256 k-points, 2,048-point k-mesh for the non-self-consistent bands, spin-polarised): 9.9 min on 8 vCPUs (Intel Xeon).", "Together these used 85 vCPU-minutes."]}}